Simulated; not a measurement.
{"formula": "Sc2MgCu", "space_group": "P4/mmm", "property": "Bader charges", "method": {"name": "r²SCAN, with Bader's analysis of the density", "program": "our DFT code", "known_error": "In our tests on over 100 crystals, our DFT code's and VASP's mean charges of an element differed by 0.01 e in the median, and by about 0.3 e at most, in perchlorates, where our DFT code's match a calculation with all the electrons."}, "notes": ["A Bader charge is not an oxidation state: in a salt it's usually smaller, and in an alloy it also counts how the atoms share the space.", "Our own script averages the atoms' charges, and gives any maximum of the density on a bond between two like atoms of a non-metal or metalloid to those atoms.", "Electrons between the atoms, as in an electride, count as an atom's unless the density has a maximum there."], "values": {"mean_charges_e": {"Sc": 1.24, "Mg": -0.43, "Cu": -2.05}, "mean_basin_volumes_Å3": {"Sc": 14.7, "Mg": 25.4, "Cu": 26.6}}, "structure": {"cell": {"a": 3.253, "c": 7.69}, "sites": [["Sc", "2g", 0, 0, 0.2964], ["Mg", "1c", 0.5, 0.5, 0], ["Cu", "1d", 0.5, 0.5, 0.5]], "relaxed_in": "r²SCAN", "starting_structure": "a calculated one from the Alexandria database"}, "ground_state": {"method": "r²SCAN", "program": "our DFT code", "energy_above_hull_meV_per_atom": 7, "magnetic_order": "none"}, "run_times": {"this_property": ["Our DFT code, r²SCAN single point with Bader charges (4 atoms, 2,400 k-points): 20 s on 4 vCPUs (AMD EPYC)."]}}